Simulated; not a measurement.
{"formula": "AgGaSiSe4", "space_group": "I-4", "property": "relaxed structure and formation energy", "method": {"name": "r²SCAN+rVV10", "program": "dft", "known_error": "On compounds with a large volume per atom in our tests, it missed measured formation enthalpies by 0.06 eV per atom and volumes by 1.7% on average. Its competing phases and elements may have used any of our builds. Put on one zero, their energies agreed within 0.13 meV per atom in nine of ten, but about one magnetic run in fifty ended in another state."}, "notes": ["A learned potential took the relaxation's first steps, and DFT finished it. No distortion of lower symmetry was looked for, except any that an order of spins or orbitals brings, so the crystal may be unstable against one.", "The hull is built from a list of measured and predicted phases of these elements, in the same method. Most of those were relaxed by a learned potential and then loosely by DFT, which in a few left the potential's cell as it was.", "In our tests the cohesive energies of 22 transition metals missed by 0.4 eV per atom on average, and a compound carries its elements' errors in proportion.", "r²SCAN+rVV10 puts Cu's and Ag's filled d levels too high, so such a compound's gap is typically 0.6 to 1.1 eV too narrow, and can close."], "structure": {"cell": {"a": 5.913, "c": 9.972}, "sites": [["Ag", "2a", 0, 0, 0], ["Ga", "2b", 0, 0, 0.5], ["Si", "2c", 0, 0.5, 0.25], ["Se", "8g", 0.2249, 0.2444, 0.3587]], "relaxed_in": "r²SCAN+rVV10", "before_relaxation": {"source": "a calculated one from the Alexandria database", "space_group": "I-4", "cell": {"a": 6.018, "c": 10.175}, "sites": [["Ag", "2a", 0, 0, 0], ["Ga", "2b", 0, 0, 0.5], ["Si", "2c", 0, 0.5, 0.25], ["Se", "8g", 0.2224, 0.2476, 0.3594]]}}, "values": {"formation_energy_eV_per_atom": -0.513, "energy_above_hull_meV_per_atom": 0, "cohesive_energy_eV_per_atom": 3.63, "band_gap_eV": 2.18, "gap_is_direct": false, "least_direct_gap_eV": 2.35, "density_g_per_cm3": 4.97, "volume_Å3_per_atom": 24.9, "magnetic_order": "none", "dimensions_of_bonding": 3, "is_polar": false, "nearest_neighbours_Å": {"Si–Se": 2.29, "Ga–Se": 2.42, "Ag–Se": 2.63}, "neighbours": {"Ag": "4 Se at 2.63 Å [AgSe₄ tetrahedron, angles 107 to 115°]", "Ga": "4 Se at 2.42 Å [GaSe₄ tetrahedron]", "Si": "4 Se at 2.29 Å [SiSe₄ tetrahedron, angles 103 to 123°]", "Se": "1 Si at 2.29 Å, 1 Ga at 2.42 Å and 1 Ag at 2.63 Å"}, "shortest_distances_of_other_pairs_Å": {"Ag–Si": 3.87, "Ga–Si": 3.87}, "lowest_mixture_of_other_formulas": [{"formula": "Ag3Ga3SiSe8", "space_group": "P-4", "share_of_atoms": 0.714, "formation_energy_eV_per_atom": -0.513, "structure_is_by_analogy": true}, {"formula": "SiSe2", "space_group": "P2_1/c", "share_of_atoms": 0.286, "formation_energy_eV_per_atom": -0.504, "structure_is_by_analogy": true}], "energy_above_that_mixture_meV_per_atom": -3}, "measured": ["Measured on AgGaSiSe4 (orthorhombic): band gap 2.63 eV.", "Measured on AgGaSiSe4 (orthorhombic): band gap 2.33 eV (300 K).", "Measured on AgGaSiSe4 (orthorhombic): band gap 2.42 eV (100 K).", "Measured on AgGaSiSe4 (orthorhombic): density 5.003 g/cm³ (180 K, calculated from X-ray cell)."], "notes_on_the_results": {"notes": ["Through its 4 Se, Ag shares corners with 4 Ga and 4 Si. Through its 4 Se, Ga shares corners with 4 Ag and 4 Si. Through its 4 Se, Si shares corners with 4 Ag and 4 Ga.", "The formation energy is relative to fcc Ag, α-Ga, diamond Si and trigonal Se.", "The SiSe₂ in the mixture lies 15 meV per atom below a measured form, which is in space group Ibam (COD 2107125).", "Another structure of this formula, one from our own calculations in space group I-4 too, lies 5 meV per atom below the crystal, which counts as a tie, and its volume is about 3% smaller.", "The relaxed crystal is itself among the listed phases, one from Alexandria.", "No moments survive from a start with parallel spins.", "The band gap is indirect, from a point near k = (0.64, 0.15, 0) to Γ. The least direct gap lies at Γ. Here k is in the reciprocal axes of the conventional cell."]}, "run_times": {"relaxation_and_ground_state": ["The learned potential PET-MAD, first guess at the structure, which DFT may not use (7 atoms): 14 s on 4 vCPUs (AMD EPYC).", "r²SCAN+rVV10 single point, 2 runs (7 atoms): 13 s (4×4×4 k-mesh, spin-polarised) and 19 s (245 k-points) on 4 vCPUs (AMD EPYC).", "r²SCAN+rVV10 relaxation (7 atoms, 4×4×4 k-mesh, 6 steps): 21 s on 4 vCPUs (AMD EPYC).", "r²SCAN+rVV10 single point with band energies, 3 runs (7 atoms, 4×4×4 k-mesh): from 10 s (bands at 15 k-points) to 17 s (bands at 63 k-points) on 4 vCPUs (AMD EPYC), summing to 38 s.", "Together these used 7.0 vCPU-minutes."]}}